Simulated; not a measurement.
{"formula": "C24H42As2Cl2Pd", "space_group": "P-1", "property": "spin–orbit splittings at the band edges", "method": {"name": "r²SCAN with spin–orbit coupling", "program": "dft", "known_error": "In our tests on 11 semiconductors with no atom heavier than tellurium, r²SCAN's split-off energies were typically 5% under the measured ones (in Carrier and Wei, arXiv:cond-mat/0403409), while its gaps are usually too narrow, and its spin splittings have had only one test against measurement (Sakano et al., arXiv:1205.3005)."}, "notes": ["The bands, and so the gap, were made self-consistent with spin–orbit coupling, with no atom moved.", "The crystal has an inversion, which with time reversal keeps every level twofold, so no band's spins are split.", "Coordinates of k are in the reciprocal axes of the conventional cell.", "The remaining notes are on the crystal's structure and ground state.", "In a crystal of molecules, the gap in r²SCAN+rVV10 was typically 35 to 45% narrower than by G₀W₀ in our tests."], "values": {"r²SCAN_gap_without_the_coupling_eV": 2.57, "r²SCAN_gap_with_the_coupling_eV": 2.53, "valence_top_at": "near k = (0.5, 0.33, 0)", "conduction_bottom_at": "zone-boundary point k = (0, 0.5, 0.5)", "valence_spin_splitting_meV": 0, "valence_spin_splitting_coefficient_α_eV_Å": 0, "conduction_spin_splitting_meV": 0, "conduction_spin_splitting_coefficient_α_eV_Å": 0}, "structure": {"cell": {"a": 7.835, "b": 9.197, "c": 9.991, "alpha": 69.11, "beta": 82.23, "gamma": 76.94}, "sites": [["Pd", "1a", 0, 0, 0], ["C", "2i", 0.0785, 0.1358, 0.2725], ["C", "2i", 0.0974, 0.6665, 0.3369], ["C", "2i", 0.2068, 0.5557, -0.0046], ["C", "2i", 0.2187, 0.5303, 0.4314], ["C", "2i", 0.2313, 0.0115, 0.3395], ["C", "2i", 0.2768, 0.5531, 0.558], ["C", "2i", 0.2683, 0.393, 0.4064], ["C", "2i", 0.2745, 0.9853, 0.472], ["C", "2i", 0.3356, 0.6638, 0.9611], ["C", "2i", 0.3396, 0.9215, 0.2491], ["C", "2i", 0.3935, 0.7343, 0.8266], ["C", "2i", 0.394, 0.6907, 0.085], ["As", "2i", 0.2047, 0.8172, 0.1707], ["H", "2i", -0.0186, 0.0855, 0.2423], ["H", "2i", 0.0074, 0.6283, 0.288], ["H", "2i", 0.0172, 0.7406, 0.3956], ["H", "2i", 0.0122, 0.1978, 0.3455], ["H", "2i", 0.0835, 0.6041, 0.0443], ["H", "2i", 0.1213, 0.221, 0.1721], ["H", "2i", 0.1625, 0.5808, 0.6273], ["H", "2i", 0.1765, 0.5382, 0.8994], ["H", "2i", 0.1994, 0.0521, 0.5378], ["H", "2i", 0.2237, 0.3752, 0.3163], ["H", "2i", 0.2592, 0.4397, 0.0719], ["H", "2i", 0.3635, 0.4475, 0.6218], ["H", "2i", 0.3529, 0.2931, 0.4773], ["H", "2i", 0.344, 0.6535, 0.525], ["H", "2i", 0.3492, 0.7136, 0.738], ["H", "2i", 0.3886, 0.8985, 0.518], ["H", "2i", 0.3951, 1.0006, 0.151], ["H", "2i", 0.4479, 0.8329, 0.3058], ["H", "2i", 0.4349, 0.579, 0.1716], ["H", "2i", 0.4844, 0.8149, 0.8007], ["H", "2i", 0.5005, 0.7572, 0.0537], ["Cl", "2i", 0.2232, 0.139, 0.8922]], "relaxed_in": "r²SCAN+rVV10", "starting_structure": "a measured one from the Crystallography Open Database"}, "ground_state": {"method": "r²SCAN+rVV10", "program": "dft", "energy_above_hull_meV_per_atom": 130, "magnetic_order": "none"}, "notes_on_the_results": {"notes": ["Without the coupling, neither edge is a threefold level that lies clear of the other bands, so no split-off energy is given."]}, "run_times": {"this_property": ["r²SCAN single point, 2 runs (71 atoms): 14 s (18 k-points) and 36 s (64 k-points) on 16 vCPUs (Intel Xeon).", "r²SCAN single point with band energies, 2 runs (71 atoms, 18 k-points): 39 s (bands at 30 k-points) and 49 s (bands at 76 k-points) on 16 vCPUs (Intel Xeon).", "r²SCAN+SOC single point with band energies (71 atoms, 18 k-points, with a search for the band edges over many further k-points): 47 s on 16 vCPUs (Intel Xeon).", "Together these used 49 vCPU-minutes."]}}